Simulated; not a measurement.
{"formula": "InSn2SbSe5", "space_group": "Cmc2_1", "property": "band gap", "method": {"name": "HSE06, without phonons or spin–orbit coupling, but for the values that name the coupling", "program": "dft", "known_error": "In our tests on 150 semiconductors to which it gave 1 to 4 eV, HSE06 missed the measured gap by 0.3 eV on average, and was up to about 1 eV too narrow in ionic ones."}, "notes": ["HSE06's band edges were sought on its k-mesh, at points where the ground state's bands lie at or near their edges, and where its own levels pointed to a narrower gap. So a place that symmetry doesn't fix is usually taken from those bands, and is only rough.", "The change that spin–orbit coupling makes to the gap is from HSE06 made self-consistent with it.", "In our tests on 16 gaps under 4 eV, HSE06 with the coupling was 0.2 eV narrower than measured on average, and it can be 1 eV narrower in an ionic crystal.", "Coordinates of k are in the reciprocal axes of the conventional cell."], "values": {"band_gap_eV": 1.19, "gap_type": "indirect", "valence_top_at": "near k = (0.08, 0.92, 0.06)", "conduction_bottom_at": "Γ", "least_direct_gap_eV": 1.38, "least_direct_gap_at": "near k = (0, 0.5, 0.25)", "band_gap_with_spin_orbit_eV": 1.1, "least_direct_gap_with_spin_orbit_eV": 1.29}, "structure": {"cell": {"a": 4.057, "b": 18.187, "c": 13.382}, "sites": [["In", "4a", 0, 0.0471, 0], ["Sn", "4a", 0, 0.3632, 0.2362], ["Sn", "4a", 0, 0.3738, 0.8816], ["Sb", "4a", 0, 0.298, 0.5951], ["Se", "4a", 0, 0.0228, 0.3354], ["Se", "4a", 0, 0.1484, 0.5915], ["Se", "4a", 0, 0.1882, 0.948], ["Se", "4a", 0, 0.2075, 0.2506], ["Se", "4a", 0, 0.4678, 0.6184]], "relaxed_in": "r²SCAN+rVV10", "starting_structure": "a calculated one from the Alexandria database"}, "ground_state": {"method": "r²SCAN+rVV10", "program": "dft", "energy_above_hull_meV_per_atom": 39, "band_gap_eV": 0.94, "band_gap_with_spin_orbit_eV": 0.86, "magnetic_order": "none"}, "run_times": {"this_property": ["HSE06 single point with band energies (18 atoms, 40 k-points, bands at 9 k-points): 43 s on 32 vCPUs (AMD EPYC).", "HSE06 single point with band energies (18 atoms, 10 k-points, bands at 2 k-points): 33 s on 16 vCPUs (AMD EPYC).", "HSE06+SOC single point with band energies (18 atoms, 10 k-points, bands at 2 k-points): 2.1 min on 32 vCPUs (AMD EPYC).", "Together these used 98 vCPU-minutes."]}}